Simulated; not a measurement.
{"series": "Guests making the same hops into vacancies of amorphous Ta₅₀N₃₂O₁₈, in which only the guest changes", "guest": "Bi", "host": "amorphous Ta₅₀N₃₂O₁₈", "what": "One Bi atom on a site of Ta, hopping into a vacancy of that site's element beside it. A real glass needn't diffuse by vacancies, which can close up, above all when it's warm.", "method": "Plane-wave PAW DFT in our DFT code, in neutral cells at the host's own lattice, with a Gaussian smearing of 0.1 eV and no vibrational terms. r²SCAN relaxed the atoms to about 0.025 eV/Å, and ran climbing-image elastic bands to 0.06, at the one k-point (¼, ¼, ¼) and without the program's default test that a top has only one unstable direction. Its energies are single points with a search for lower electronic states, on a shifted 2×2×2 mesh, with a smooth cutoff centred on 540 eV, and are extrapolated to no smearing. PBEsol and RPBE have the same structures, scaled to the host's volume in that functional, with no relaxation or search of their own, so a very low barrier can come out negative. They start from r²SCAN's state, or for a foreign guest from V to Ni afresh, with a moment on it.", "search": "The learned potential PET-MAD-S 1.6 tried 24 random vacancies, each with up to three of its nearest like atoms. 22 stayed open at both ends of a hop with a barrier, and each took its easiest such hop. r²SCAN ran 12 of them for the host's own atom, and these are among those that it confirmed. So they aren't a fair sample of all its sites, and probably favour that atom over a guest. A guest starts from that atom's band. The potential also relaxed three bowed paths for it, and r²SCAN ran the lowest that went another way, if that was about as low. Other neighbours' hops, and the vacancy's way back round the guest, weren't tried.", "definitions": "The substitution energy is that of exchanging a host atom for the guest, with both elements as reservoirs. It and the binding count from any lower state to which the host relaxed once its atom was put back (host_settled_by_eV). A vacancy's formation energy is against its own element too. The binding is positive where the guest makes the vacancy cheaper to form. The barrier is the path's top over its start. The activation over the host's own atom is the guest's barrier, less that atom's on the same hop and less the binding. An element's reference is its crystal, relaxed in each functional: rhombohedral Bi; body-centred cubic Ta. A rate is (kT/h) exp(−barrier/kT), with that prefactor assumed, for a guest that is already at the start. It ignores the hop back, and so is no rate of diffusion. Neighbours lie within 0.45 Å of the sum of the two covalent radii. Charges and volumes are Bader's, and are null where the program warned of unstable basins at or beside the guest, and for Be, whose charges proved erratic. Moments are Hirshfeld's, and in a host that is otherwise no magnet a small one on the cell alone may be an artefact. atoms_near lists those within 3.6 Å of the guest, by their x, y and z from it in Å. band is at the one k-point, and gives each image's distance of the guest from its start in Å, and its energy in eV. Of the other bands, an unfinished one was usually stopped as too high, so its top is no saddle, and one to no well ends under 0.05 eV below its top. band's_warnings are the program's own codes. estimated_change_at_a_relaxed_volume_eV comes from the pressures and the bulk modulus, and isn't included in any value.", "lab_check": "This sort of host hasn't been checked. In metallic glasses, changes between guests in the main method's mean activation over the host's own atom missed those in measured activation energies of diffusion by 105% of their size.", "known_errors": "Sites differ, and one guest's barriers in one host scatter by a median 60% of their mean. A missed path leaves a barrier too high. Twice as many bowed paths from another seed moved 48 barriers by a mean of 0.000 eV (0.0% of their mean size). Going from the one k-point to the mesh moved 1309 barriers of voids and vacancies by a mean of 0.05 eV (5% of their mean size), and a 3×3×3 mesh then moved 16 voids' barriers by a mean of 0.02 eV (1% of their mean size). VASP's r²SCAN, on the same structures, differed from 23 barriers by a mean of 0.005 eV (0.5% of their mean size). The test of a top's order left 13 voids' barriers unchanged, 12 of them in metallic glasses. Three more, in trial cells of nitrides, gave no comparison, as the repeat found a lower start. No larger cell was tried.", "the_host": {"cells": "3 periodic cells with no surface, chosen from four or five for a low energy and no strong Bragg peak, though so small a cell can be partly ordered or demixed. Learned potentials quenched them from the melt (NEP89, under 1 GPa, at about 100 and 600 K/ps; PET-MAD-S 1.6 at about 300 K/ps), with springs to keep hot anions from pairing. The learned PET-MAD-S 1.6 annealed each briefly and kept whichever of 410 or more local disturbances, swaps of unlike atoms among them, lowered it, and r²SCAN relaxed it to about zero stress. Such a glass can still settle further, and a deposited film can be more porous, less pure or crystalline.", "atoms_in_a_cell": {"N": 36, "O": 20, "Ta": 56}, "in_r²SCAN_without_spin": {"density_g_cm3": 13.16, "one_cell's_rough_bulk_modulus_GPa": 230, "states_at_the_Fermi_level_per_eV_and_atom": 0.28, "mean_Bader_charges_e": {"N": -1.71, "O": -1.29, "Ta": 1.56}}}, "over_the_hops": {"on_Ta_sites": {"substitution_energy_eV": {"count": 4, "mean": {"r²SCAN": 3.89, "PBEsol": 3.79, "RPBE": 3.68}, "r²SCAN's_range": [2.74, 4.58], "r²SCAN's_standard_error": 0.44, "methods'_agreement_beyond_0.05_eV": {"on_each_member's_sign": {"agree": 4, "disagree": 0}, "on_each_pair's_order": {"agree": 5, "disagree": 0, "too_close_to_tell": 1}}}, "binding_to_the_vacancy_eV": {"count": 2, "mean": {"r²SCAN": 0.21, "PBEsol": 0.12, "RPBE": 0.05}, "r²SCAN's_range": [0.02, 0.4], "r²SCAN's_standard_error": 0.19, "methods'_agreement_beyond_0.05_eV": {"on_each_member's_sign": {"agree": 1, "disagree": 0, "too_close_to_tell": 1}, "on_each_pair's_order": {"agree": 1, "disagree": 0}}}, "barrier_eV": {"count": 2, "mean": {"r²SCAN": 1.07, "PBEsol": 0.93, "RPBE": 0.85}, "r²SCAN's_range": [0.84, 1.29], "r²SCAN's_standard_error": 0.23, "methods'_agreement_beyond_0.05_eV": {"on_each_member's_sign": {"agree": 2, "disagree": 0}, "on_each_pair's_order": {"agree": 1, "disagree": 0}}}, "activation_over_the_host's_own_atom_eV": {"count": 2, "mean": {"r²SCAN": -1.06, "PBEsol": -1.16, "RPBE": -0.98}, "r²SCAN's_range": [-1.21, -0.9], "r²SCAN's_standard_error": 0.15, "methods'_agreement_beyond_0.05_eV": {"on_each_member's_sign": {"agree": 2, "disagree": 0}, "on_each_pair's_order": {"agree": 1, "disagree": 0}}}}}, "hops": [{"hop": 1, "cell": 1, "between_sites_of": "Ta", "barrier_eV": {"r²SCAN": 1.29, "RPBE": 0.9}, "substitution_energy_eV": {"r²SCAN": 4.58, "PBEsol": 4.33, "RPBE": 4.13}, "binding_to_the_vacancy_eV": {"r²SCAN": 0.4, "PBEsol": 0.28, "RPBE": 0.31}, "activation_over_the_host's_own_atom_eV": {"r²SCAN": -1.21, "PBEsol": -1.29, "RPBE": -1.21}, "barrier_of_the_host's_own_atom_eV": {"r²SCAN": 2.1, "PBEsol": 2.14, "RPBE": 1.8}, "vacancy's_formation_energy_with_no_guest_eV": {"r²SCAN": 0.29, "PBEsol": 0.33, "RPBE": -0.15}, "log10_of_the_hop's_rate_per_s": {"100 °C": {"r²SCAN": -4.6, "PBEsol": -2.4, "RPBE": 0.7, "spread": 5.3}, "400 °C": {"r²SCAN": 3.5, "PBEsol": 4.7, "RPBE": 6.4, "spread": 2.9}}, "in_r²SCAN": {"with_no_vacancy": {"distance_from_the_site_Å": 0.3, "neighbours": {"N": {"count": 4, "shortest_Å": 2.15, "mean_Å": 2.45}, "Ta": {"count": 12, "shortest_Å": 2.9, "mean_Å": 3.26}}, "charge_e": 0.62, "volume_Å³": 18.4, "moment_μB": 0.0}, "at_the_start": {"neighbours": {"N": {"count": 4, "shortest_Å": 2.15, "mean_Å": 2.45}, "Ta": {"count": 10, "shortest_Å": 2.92, "mean_Å": 3.24}}, "charge_e": 0.63, "volume_Å³": 19.6, "moment_μB": 0.0}, "at_the_top": {"neighbours": {"N": {"count": 1, "shortest_Å": 2.27, "mean_Å": 2.27}, "O": {"count": 2, "shortest_Å": 2.25, "mean_Å": 2.27}, "Ta": {"count": 7, "shortest_Å": 2.83, "mean_Å": 3.25}}, "charge_e": 1.22, "volume_Å³": 18.8, "moment_μB": 0.0}, "moving_most_across_the_top": "the guest", "jump_Å": 3.48, "neighbours_left_behind": 11, "other_atoms_that_moved_over_1_Å": [], "band": [[0.0, 0.0], [0.4, 0.45], [1.2, 0.48], [2.2], [2.6, 0.54], [3.0, 0.78], [3.1, 0.36], [3.2, 0.3], [3.3, 0.59], [3.5, 0.73], [3.5, 0.74]], "band's_warnings": ["neb_end_point"], "moved_with_spin": false, "rise_in_the_cell's_pressure_from_start_to_top_GPa": 0.98, "estimated_change_at_a_relaxed_volume_eV": {"barrier": -0.06}}}, {"hop": 2, "cell": 1, "between_sites_of": "Ta", "doubts": ["Some of these results are doubtful; see the notes after them."], "barrier_eV": {"r²SCAN": 0.84, "PBEsol": 0.73, "RPBE": 0.79}, "end_over_start_eV": {"r²SCAN": 0.8, "RPBE": 0.82}, "substitution_energy_eV": {"r²SCAN": 2.74, "PBEsol": 2.65, "RPBE": 2.51}, "binding_to_the_vacancy_eV": {"r²SCAN": 0.02, "PBEsol": -0.04, "RPBE": -0.22}, "activation_over_the_host's_own_atom_eV": {"r²SCAN": -0.9, "PBEsol": -1.04, "RPBE": -0.75}, "barrier_of_the_host's_own_atom_eV": {"r²SCAN": 1.73, "PBEsol": 1.81, "RPBE": 1.76}, "vacancy's_formation_energy_with_no_guest_eV": {"r²SCAN": 1.15, "PBEsol": 1.38, "RPBE": 0.66}, "log10_of_the_hop's_rate_per_s": {"100 °C": {"r²SCAN": 1.5, "PBEsol": 3.0, "RPBE": 2.2, "spread": 1.5}, "400 °C": {"r²SCAN": 6.9, "PBEsol": 7.7, "RPBE": 7.2, "spread": 0.8}}, "in_r²SCAN": {"with_no_vacancy": {"distance_from_the_site_Å": 0.5, "neighbours": {"Ta": {"count": 11, "shortest_Å": 2.77, "mean_Å": 3.11}}, "charge_e": -0.52, "volume_Å³": 22.8, "moment_μB": 0.0}, "at_the_start": {"neighbours": {"Ta": {"count": 10, "shortest_Å": 2.86, "mean_Å": 3.2}}, "charge_e": -0.48, "volume_Å³": 27.6, "moment_μB": 0.0}, "at_the_top": {"neighbours": {"N": {"count": 1, "shortest_Å": 2.59, "mean_Å": 2.59}, "Ta": {"count": 7, "shortest_Å": 2.78, "mean_Å": 3.06}}, "charge_e": -0.23, "volume_Å³": 25.7, "moment_μB": 0.0}, "moving_most_across_the_top": "Ta, 2.8 Å from the guest", "at_the_end": {"neighbours": {"N": {"count": 1, "shortest_Å": 2.57, "mean_Å": 2.57}, "Ta": {"count": 7, "shortest_Å": 2.74, "mean_Å": 3.04}}, "charge_e": -0.26, "volume_Å³": 25.5, "moment_μB": 0.0}, "jump_Å": 2.23, "neighbours_left_behind": 7, "other_atoms_that_moved_over_1_Å": ["N 1.1"], "band": [[0.0, 0.0], [0.1, 0.03], [0.3, 0.13], [0.8, 0.36], [1.2, 0.34], [1.6, 0.17], [1.9, 0.18], [2.0, 0.43], [2.1, 0.52], [2.2], [2.2, 0.66]], "moved_with_spin": false, "rise_in_the_cell's_pressure_from_start_to_top_GPa": -0.42, "estimated_change_at_a_relaxed_volume_eV": {"barrier": 0.03}}, "notes_on_the_results": {"doubts": ["The end lies under 0.05 eV below the top, on the band or in the single points, so the guest may fall straight back.", "At the start, a host atom lies over 1 Å from its place in the hop of the host's own atom."]}}, {"hop": 3, "cell": 2, "between_sites_of": "Ta", "no_barrier": "From both sites the guest relaxed to within 1 Å of one place, so it makes no hop between them.", "left_the_site": "With no vacancy beside it, the guest slid 1.9 Å off the site.", "no_binding": "The guest's places with and without the vacancy are 2.3 Å apart, so the difference between two sites would count as binding.", "doubts": ["At the start, the guest lies over 1 Å from its place in the hop of the host's own atom."], "substitution_energy_eV": {"r²SCAN": 4.55, "PBEsol": 4.45, "RPBE": 4.24}, "barrier_of_the_host's_own_atom_eV": {"r²SCAN": 0.73, "PBEsol": 0.62, "RPBE": 0.75}, "vacancy's_formation_energy_with_no_guest_eV": {"r²SCAN": 0.76, "PBEsol": 0.92, "RPBE": 0.44}, "host_settled_by_eV": {"r²SCAN": 0.19}, "in_r²SCAN": {"with_no_vacancy": {"distance_from_the_site_Å": 1.9, "neighbours": {"N": {"count": 1, "shortest_Å": 2.31, "mean_Å": 2.31}, "O": {"count": 2, "shortest_Å": 2.41, "mean_Å": 2.44}, "Ta": {"count": 8, "shortest_Å": 2.83, "mean_Å": 3.16}}, "charge_e": 0.32, "volume_Å³": 22.4, "moment_μB": 0.0}, "at_the_start": {"neighbours": {"N": {"count": 2, "shortest_Å": 2.31, "mean_Å": 2.39}, "O": {"count": 1, "shortest_Å": 2.55, "mean_Å": 2.55}, "Ta": {"count": 8, "shortest_Å": 2.85, "mean_Å": 3.26}}, "charge_e": 0.81, "volume_Å³": 20.6, "moment_μB": 0.0}}}, {"hop": 4, "cell": 3, "between_sites_of": "Ta", "no_barrier": "From both sites the guest relaxed to within 1 Å of one place, so it makes no hop between them.", "no_binding": "The guest's places with and without the vacancy are 1.4 Å apart, so the difference between two sites might count as binding.", "doubts": ["Some of these results are doubtful; see the notes after them."], "substitution_energy_eV": {"r²SCAN": 3.69, "PBEsol": 3.7, "RPBE": 3.82}, "barrier_of_the_host's_own_atom_eV": {"r²SCAN": 1.41, "PBEsol": 1.34, "RPBE": 1.49}, "vacancy's_formation_energy_with_no_guest_eV": {"r²SCAN": -0.07, "PBEsol": 0.82, "RPBE": -0.15}, "in_r²SCAN": {"with_no_vacancy": {"distance_from_the_site_Å": 0.3, "neighbours": {"Ta": {"count": 9, "shortest_Å": 2.74, "mean_Å": 2.99}}, "charge_e": -0.53, "volume_Å³": 22.1, "moment_μB": 0.0, "cell's_moment_μB": 0.5}, "at_the_start": {"neighbours": {"N": {"count": 1, "shortest_Å": 2.3, "mean_Å": 2.3}, "Ta": {"count": 7, "shortest_Å": 2.93, "mean_Å": 3.11}}, "charge_e": -0.04, "volume_Å³": 25.3, "moment_μB": 0.0}}, "notes_on_the_results": {"doubts": ["At the start, a host atom lies over 1 Å from its place in the hop of the host's own atom."]}}], "run_times": ["r²SCAN relaxations and elastic bands in our DFT code, for a hop into a vacancy, 4 runs (111 atoms): 40 to 63 s each on one H200.", "searches for lower electronic states, and single points in r²SCAN, PBEsol and RPBE, in our DFT code, 6 runs (111 to 112 atoms): 53 to 161 s each on one H200.", "a search for paths on the learned potential PET-MAD-S 1.6, 4 runs (111 atoms): 256 to 1,002 s each on 4 vCPUs (AMD EPYC).", "r²SCAN relaxations and elastic bands in our DFT code, for a hop into a vacancy, 4 runs (111 atoms): 20 to 89 s each on one H100.", "searches for lower electronic states, and single points in r²SCAN, PBEsol and RPBE, in our DFT code, 10 runs (111 to 112 atoms): 49 to 136 s each on one H100.", "r²SCAN relaxations in our DFT code, of a guest on the host's site, 4 runs (112 atoms): 445 to 1,715 s each on 8 vCPUs (Intel Xeon).", "r²SCAN relaxation of an element's crystal in our DFT code, 2 runs (1 to 2 atoms): 19 to 21 s each on 8 vCPUs (AMD EPYC).", "PBEsol relaxation of an element's crystal in our DFT code, 2 runs (1 to 2 atoms): 14 to 24 s each on 8 vCPUs (AMD EPYC, AMD EPYC 9755).", "RPBE relaxation of an element's crystal in our DFT code, 2 runs (1 to 2 atoms): 14 to 17 s each on 8 vCPUs (AMD EPYC)."]}